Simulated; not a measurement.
{"formula": "Y6IrAg5", "space_group": "Cmmm", "property": "electric field gradients and quadrupole couplings", "method": {"name": "r²SCAN", "program": "dft", "known_error": "These runs use's own PAW data, which differ from the ground state's."}, "notes": ["The gradients are for atoms at rest. Vzz is the tensor's principal value of largest size. A coupling is the size of eQVzz/h, for the isotope's tabulated quadrupole moment Q (Stone, IAEA, INDC(NDS)-0833, 2021). A site's number counts its element's sites in the structure's order.", "Spin–orbit coupling is left out, which can move the gradients at and beside Ir. In our tests it moved some heavy elements' by next to nothing, and Bi's in Bi₂Se₃ by over half."], "caution": "Some of these results are doubtful; see the notes after them.", "structure": {"cell": {"a": 5.053, "b": 15.205, "c": 7.214}, "sites": [["Y", "4k", 0, 0, 0.2349], ["Y", "8n", 0, 0.3411, 0.2432], ["Ir", "2b", 0.5, 0, 0], ["Ag", "2c", 0.5, 0, 0.5], ["Ag", "4i", 0, 0.1758, 0], ["Ag", "4j", 0, 0.1665, 0.5]], "relaxed_in": "r²SCAN", "starting_structure": "a calculated one from the Alexandria database"}, "values": {"sites": {"Y1": {"Vzz_1e21_V_per_m2": 3.0, "asymmetry": 0.77}, "Y2": {"Vzz_1e21_V_per_m2": -1.79, "asymmetry": 0.79}, "Ir": {"Vzz_1e21_V_per_m2": -3.13, "asymmetry": 0.07, "Vzz_axis": "along a", "isotope": "191Ir", "quadrupole_coupling_size_MHz": 61.8, "highest_NQR_line_MHz": 30.9}, "Ag1": {"Vzz_1e21_V_per_m2": -2.24, "asymmetry": 0.17}, "Ag2": {"Vzz_1e21_V_per_m2": null}, "Ag3": {"Vzz_1e21_V_per_m2": 1.48, "asymmetry": 0.15}}}, "ground_state": {"method": "r²SCAN", "program": "dft", "energy_above_hull_meV_per_atom": 1, "magnetic_order": "none"}, "notes_on_the_results": {"notes": ["In 10²¹ V/m², Vzz comes out as −0.67 (asymmetry 0.29) at Ag2. That isn't given as a value, since it changes much with the k-points.", "At Ir, a coarser mesh of k-points changes the gradient by 24%.", "By Löwdin's projections in the DFT code, Ir's d orbitals hold 8.14 electrons, and dxy + dx²−y² − (dxz + dyz)/2 − dz² is −0.01, with z along the axis of Vzz. These counts move charge from anions to cations, so they compare only between sites with like neighbours, and to about 0.03 electron. A positive imbalance makes Vzz more positive, but uneven p orbitals, which aren't counted, often outweigh it.", "The gradient at Ir is less sure than the known error says.", "At Y1, Y2, Ag1 and Ag3, a coarser mesh of k-points may change the gradient by up to a quarter, or by 0.04 × 10²¹ V/m² where it is small."]}, "run_times": {"this_property": ["r²SCAN single point with electric field gradients (12 atoms, 648 k-points): 2.3 min on 4 vCPUs (Intel Xeon).", "r²SCAN single point with electric field gradients on a coarser k-mesh as a check (12 atoms, 320 k-points): 44 s on 4 vCPUs (Intel Xeon).", "r²SCAN single point (12 atoms, 320 k-points): 12 s on 16 vCPUs (AMD EPYC).", "Together these used 15 vCPU-minutes."]}}